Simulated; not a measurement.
{"formula": "C10H10N4O2", "space_group": "P-1", "property": "effective masses", "method": {"name": "r²SCAN+rVV10 without spin–orbit coupling or phonons, as the bare bands' conductivity masses, averaged over each edge's carriers at 300 K", "program": "The DFT code and BoltzTraP2 26.3.1"}, "notes": ["A carrier's mass is the harmonic mean over directions.", "The distance to the next band is the least at one k-point, among the states within 0.1 eV of the edge.", "A density-of-states mass gives the effective density of states at 300 K, and can lie under the conductivity mass where a band isn't parabolic.", "Values are capped at 50 mₑ. A heavier mass is only rough, and the interpolation's noise can make it far too light.", "Coordinates of k are in the reciprocal axes of the conventional cell.", "The remaining notes are on the crystal's structure and ground state.", "In a crystal of molecules, the gap in r²SCAN+rVV10 was typically 35 to 45% narrower than by G₀W₀ in our tests."], "caution": "Some of these results are doubtful; see the notes after them.", "structure": {"cell": {"a": 6.979, "b": 8.459, "c": 8.747, "alpha": 96.4, "beta": 108.3, "gamma": 99.73}, "sites": [["C", "2i", 0.0101, 0.185, 0.2991], ["C", "2i", 0.1142, 0.7799, 0.8526], ["C", "2i", 0.2282, 0.9175, 0.9815], ["C", "2i", 0.3392, 0.1664, 0.1059], ["C", "2i", 0.3808, 0.3357, 0.1519], ["C", "2i", 0.3838, 0.6958, 0.5869], ["C", "2i", 0.4228, 0.7692, 0.1963], ["C", "2i", 0.4231, 0.8639, 0.6303], ["C", "2i", 0.4358, 0.0693, 0.2145], ["C", "2i", 0.48, 0.5978, 0.6931], ["H", "2i", 0.0344, 0.4109, 0.7522], ["H", "2i", 0.0573, 0.1952, 0.6297], ["H", "2i", 0.0866, 0.1629, 0.8086], ["H", "2i", 0.2743, 0.6372, 0.4681], ["H", "2i", 0.2891, 0.687, 0.2035], ["H", "2i", 0.3056, 0.4106, 0.069], ["H", "2i", 0.3452, 0.9371, 0.5469], ["H", "2i", 0.4415, 0.4673, 0.651], ["H", "2i", 0.4902, 0.7054, 0.1181], ["H", "2i", 0.4633, 0.1889, 0.6817], ["O", "2i", 0.0077, 0.5236, 0.7345], ["O", "2i", 0.0232, 0.2284, 0.7263], ["N", "2i", 0.109, 0.1621, 0.4245], ["N", "2i", 0.1259, 0.6305, 0.8694], ["N", "2i", 0.2112, 0.0684, 0.9618], ["N", "2i", 0.3621, 0.9108, 0.1317]], "relaxed_in": "r²SCAN+rVV10", "starting_structure": "a measured one from the Crystallography Open Database"}, "values": {"electron_mass_mₑ": 11, "electron_masses_by_direction_mₑ": {"at 20° from the normal to the ac plane": 6.0, "at 24° from [1−11]": 17, "at 9° from [10−1]": 22}, "electron_density_of_states_mass_mₑ": 10, "effective_density_of_conduction_states_at_300_K_per_cm3": 7.9e+20, "conduction_bottom_at": "near k = (−0.13, 0.37, 0.26)", "distance_to_the_next_conduction_band_eV": 0.0, "hole_mass_mₑ": 11, "hole_masses_by_direction_mₑ": {"at 10° from [1−1−1]": 5.7, "at 19° from [111]": 9.8, "at 6° from [01−1]": "over 50"}, "hole_density_of_states_mass_mₑ": 11, "effective_density_of_valence_states_at_300_K_per_cm3": 8.7e+20, "valence_top_at": "near k = (−0.48, 0.23, 0.35)", "distance_to_the_next_valence_band_eV": 0.02}, "ground_state": {"method": "r²SCAN+rVV10", "program": "dft", "energy_above_hull_meV_per_atom": 278, "magnetic_order": "none"}, "notes_on_the_results": {"notes": ["Holes, whose edge lies at a point near k = (−0.48, 0.23, 0.35): 5.74 mₑ at 10° from [1−1−1], 9.79 at 19° from [111] and 240 at 6° from [01−1], with a harmonic mean of 10.7. Their density-of-states mass, with all bands and valleys, is 10.7 mₑ. At the edge's own wavevector, the next band lies 0.24 eV lower. Among the states within 0.1 eV of the edge, that vertical distance falls to about 0.02 eV.", "HSE06 puts the valence top at zone-boundary point k = (0.5, 0, −0.5), so the holes' masses may differ from these.", "The remaining notes are on the crystal's structure and ground state.", "Its volume ends 6% smaller than in the measured structure from which it began. The calculation leaves out thermal and zero-point expansion."], "on_the_method": {"known_error": "We have no test on crystals of molecules or on bands as narrow as its electrons' and holes', whose masses depend strongly on the functional, and whose real carriers often hop as small polarons."}}, "run_times": {"this_property": ["r²SCAN+rVV10 single point with band energies, 6 runs (52 atoms, 24 k-points): from 7 s (bands at 2 k-points) to 42 s (bands at 320 k-points) on 16 vCPUs (Intel Xeon), summing to 2.5 min.", "BoltzTraP2, band interpolation and Boltzmann transport (52 atoms, 6 bands, 364 irreducible k-points): 5 s on 4 vCPUs (AMD EPYC).", "Together these used 40 vCPU-minutes."]}}